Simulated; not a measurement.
{"formula": "ScNb5C5", "space_group": "C2/m", "property": "optical response and colour of a metal", "method": {"name": "r²SCAN", "program": "dft", "known_error": "In our tests on 21 metals, its reflectance near 633 nm missed the measured one by 4 percentage points in the median, but by 19 to 28 in copper, TiN and AuAl₂, and in an earlier test by 38 in VN."}, "notes": ["The spectrum is that of independent particles, without local fields or spin–orbit coupling. The free electrons' damping isn't calculated, but taken as 0.1 eV. The transitions between bands are smeared by 0.1 eV, and their lifetimes, which would smooth peaks and dips, are left out.", "A reflectance is a flat surface's at normal incidence, and the colour is that of its mirror reflection in daylight. They and ε are means over polarisations. The film is free-standing and has that mean ε, and the sunlight is AM1.5G. The sphere is far smaller than the wavelength, and a value for a range is a mean over photon energy.", "The lowest plasmon is taken as the first energy at which ε₁ rises through zero with an ε₂ under 2, or under 5 if that zero is sharp. The strongest peak of energy loss can lie far higher. Over 8 eV ε₁ often grazes zero, so the plasmon can be many eV wide, and another zero could have counted. Its energy hasn't been tested against measurement."], "values": {"unscreened_plasma_energy_of_free_electrons_eV": 3.2, "least_unscreened_plasma_energy_over_polarisations_eV": 3.04, "polarisation_of_plasmon_and_onset": "in the direction in which the crystal conducts best", "lowest_plasmon_eV": 22.25, "interband_onset_eV": null, "reflectance_percent": {"450 nm": 46, "550 nm": 51, "633 nm": 50, "650 nm": 50}, "permittivity_at_633_nm": {"ε1": 7.8, "ε2": 20}, "interband_ε2": {"0.5 eV": 56, "0.75 eV": 37, "1 eV": 29, "1.25 eV": 24, "1.5 eV": 21, "2 eV": 20, "3 eV": 15, "5 eV": 12}, "colour_CIELAB": {"L*": 76, "a*": -1, "b*": 4, "C*": 4}, "sunlight_absorbed_by_an_opaque_piece_percent": 47, "daylight_through_a_10_nm_film_percent": 23, "width_of_hyperbolic_range_eV": 0.0, "absorption_of_a_small_sphere_in_water_um2_per_um3": {"400 to 700 nm": 12, "700 to 1350 nm": 5.3}, "mean_interband_ε2_from_800_to_2500_nm": 31}, "structure": {"cell": {"a": 9.977, "b": 4.514, "c": 6.319, "beta": 108.59}, "sites": [["Sc", "2a", 0, 0, 0], ["Nb", "2c", 0, 0, 0.5], ["Nb", "4i", 0.3281, 0, 0.6699], ["Nb", "4i", 0.3298, 0, 0.1581], ["C", "2b", 0, 0.5, 0], ["C", "4i", 0.1679, 0, 0.3396], ["C", "4i", 0.1713, 0, 0.8315]], "relaxed_in": "r²SCAN", "starting_structure": "a calculated one from the Alexandria database"}, "ground_state": {"method": "r²SCAN", "program": "dft", "energy_above_hull_meV_per_atom": 40, "magnetic_order": "none"}, "notes_on_the_results": {"notes": ["The free electrons' plasma energy is 3.20 eV (3.5 at 8° from c, 3.1 along b and 3.0 nearly perpendicular to the bc plane). The plasmon is given for light polarised in the direction in which the crystal conducts best. That polarisation's ε₁ first rises through zero at 1.00 eV, but with an ε₂ of 32 that is too damped to count as a plasmon. The lowest zero that is sharp, or has little loss, is the plasmon at 22.25 eV.", "For light polarised in the direction in which the crystal conducts best, the ε₂ of the transitions between bands is already over 1 at 0.3 eV, the lowest energy that is looked at, so no onset is given. A clear window, in which it stays under 1 just above the plasmon, is looked for only where the plasmon lies under 5 eV.", "At 633 nm, depending on the polarisation, the reflectance runs from 48 to 53%, a contrast of 5 points.", "The absorption of a small sphere of it in water has no strong, clear peak between 0.5 and 5 eV, but rises to 41 μm² per μm³ by 5 eV. The sphere's plasmon needs ε₁ near −3.5 and a small ε₂.", "From 4.78 eV to 5.61 eV, ε₁ is negative for one polarisation and positive for another, and that is the widest of several such stretches. But to count as hyperbolic it has to be larger in size than ε₂ in both, and no such range is 0.05 eV wide. Within that stretch it comes nearest at 4.96 eV, where ε is −1.2 + 13i perpendicular to the bc plane and 1.2 + 12i along b."]}, "run_times": {"this_property": ["r²SCAN single point with independent-particle optics (11 atoms, 480 k-points, 240-point k-mesh for the optics, 124 bands, k·p interpolation between the k-points): 42 s on 16 vCPUs (AMD EPYC)."]}}